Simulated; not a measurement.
{"formula": "Zr2Be2Al", "space_group": "P4/mbm", "property": "plasma frequency and Fermi velocity", "method": {"name": "r²SCAN", "program": "The DFT code and BoltzTraP2 26.3.1", "known_error": "In our tests on 28 metals, its plasma frequencies missed the measured ones by 13% in the median and were mostly too high, most of all in the magnets Fe and FeSn, at 1.7 and 2.6 times the measured."}, "notes": ["BoltzTraP2 interpolated the bands from 140 irreducible k-points. The sums over the Fermi surface are at 300 K, without spin–orbit coupling. The plasma frequency is Drude's, unscreened. All electrons are taken to have one mean free path λ, which isn't calculated. Correlations that make electrons heavier are left out."], "values": {"plasma_frequency_eV": 3.36, "rms_fermi_velocity_1e5_m_per_s": 3.59, "resistivity_times_mean_free_path_1e-16_ohm_m2": 16.2, "lowest_plasma_frequency_eV": 3.32, "highest_plasma_frequency_eV": 3.42, "resistivity_times_mean_free_path_along_best_axis_1e-16_ohm_m2": 15.2, "resistivity_times_mean_free_path_along_worst_axis_1e-16_ohm_m2": 16.8}, "structure": {"cell": {"a": 6.378, "c": 3.892}, "sites": [["Zr", "4g", 0.1705, 0.6705, 0], ["Be", "4h", 0.3781, 0.8781, 0.5], ["Al", "2b", 0, 0, 0.5]], "relaxed_in": "r²SCAN", "starting_structure": "a calculated one from the Alexandria database"}, "ground_state": {"method": "r²SCAN", "program": "dft", "energy_above_hull_meV_per_atom": 0, "magnetic_order": "none"}, "notes_on_the_results": {"notes": ["The plasma frequency is 3.32 eV in the ab plane and 3.42 along c, with a root mean square of 3.36. On their own k-mesh, these sums have 0.53 states per eV and atom at the Fermi level.", "The resistivity times λ is 16.8 × 10⁻¹⁶ Ω m² in the ab plane and 15.2 along c, with a harmonic mean of 16.2."]}, "run_times": {"this_property": ["r²SCAN single point with band energies (10 atoms, 252 k-points, bands at 60 k-points): 8 s on 4 vCPUs (AMD EPYC).", "r²SCAN single point with band energies, 2 runs (10 atoms, 252 k-points): 7 s (bands at 140 k-points) and 11 s (bands at 320 k-points) on 16 vCPUs (Intel Xeon).", "BoltzTraP2, band interpolation and Boltzmann transport, 2 runs (10 atoms, 6 bands): 2 s (60 irreducible k-points) and 2 s (140 irreducible k-points) on 4 vCPUs (AMD EPYC).", "Together these used 5.6 vCPU-minutes."]}}